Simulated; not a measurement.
{"property": "core-level binding energies and their shifts (XPS)", "surface": "bare Mo(110)", "species": "TiF4 (titanium tetrafluoride), adsorbed whole. Its Ti is bonded to 1 Mo of the surface; 3 of its F are each bonded to 1 Mo of the surface.", "structure_from": "r²SCAN+rVV10 in our DFT code relaxed it, after a search with a learned potential. It's the lowest structure found in which the adsorbate stays whole, and its reactions, which may lead lower, weren't searched for. In that functional it lies at -2.10 eV from the clean slab and the free adsorbate.", "series": ["Core levels after adsorption of compounds of Ti on bare Mo(110), changing the ligands", "Core levels after adsorption of the compounds MF4 on bare Mo(110), changing the central atom M", "Core levels after adsorption of TiF4 on the close-packed faces of bare metals, changing the metal", "Core levels after adsorption of TiF4 on the metals, nitrides and oxides that meet in selective deposition, changing the surface"], "slab": "The slab was cut from the bulk crystal, with 4 atomic layers. The lowest 2 are held at the bulk's places. Here its cell has 64 Mo, Ti and 4 F in all, on 1.12 nm², which makes 0.89 of the added species per nm².", "definition": "A binding energy is the energy that takes one electron out of that atom's core shell, with the other electrons relaxed and the nuclei held, as in the main line of an X-ray photoelectron spectrum (XPS). It counts from the Fermi level. For a shift from a gas, the clean face's work function is added. A shift is this line less the other, so that a positive one is a higher binding energy. Its initial-state part is the change in the depth of the shell's Kohn–Sham level without a hole, and its final-state part is the rest, which is negative where the hole is better screened. Satellites, multiplets and vibrations are left out.", "method": "Plane-wave PAW DFT in VASP 6.6.1, in r²SCAN, RPBE and PBEsol, all on that one structure, with a cutoff of 450 eV, real-space projectors, Gaussian smearing of 0.15 eV, a Γ-centred 3×3 mesh, and the Coulomb kernel cut off across the vacuum. The PAW files are Mo_sv, Ti_sv and F. Each energy is the difference of two self-consistent total energies, with and without the hole (ΔSCF). The hole is spherical and has no spin, and the rest of the core is frozen. The runs have no spin. The electron goes to the Fermi level. Our own classical correction, for a charge and its mirror image with the calculated dipole, takes out the repulsion of the hole's periodic images. Charges are Bader's, from critic2, and count the hole's own. They're only a rough guide to a shift, since a hole makes its atom's basin swell, and the border between two atoms of one element moves easily. So a species' gain of Bader electrons overstates what the hole draws from the slab, most of all where its atom is bonded to the surface. A bond here is a distance within about 0.4 Å of the sum of two covalent radii.", "scale": "The calculation gives only differences, so each functional is made to match one measured line of each element, which no shift depends on: Ti 2p3/2 at 453.8 eV from the Fermi level in titanium (as given by the X-Ray Data Booklet); F 1s at 694.31 eV in HF gas (as given by Beach, 1985); Mo 3d5/2 at 227.9 eV from the Fermi level in molybdenum (as given by the X-Ray Data Booklet).", "known_errors": "Our lab check was on faces of metals, clean and with atoms or small molecules. r²SCAN missed 19 measured shifts of the substrate's own top atoms by 0.07 eV on average, or 20% of their mean size (RPBE by 0.06 eV and PBEsol by 0.06 eV), and by 0.1 at most, and had the right sign in 15 of the 15 of 0.2 eV or more. It missed 34 binding energies by 0.20 eV on average, or 0.05% (RPBE by 0.26 eV and PBEsol by 0.27 eV), and by 0.7 at most. In a change of those from one species or surface to another it missed by 0.29 eV, or 23% of the changes' mean size. That met our own marks. It had no case like this one, with such a species on this sort of substrate, so these values' errors may be larger. A transition metal's own line in a compound is less sure: r²SCAN missed 6 measured shifts of Ti, Cr, Fe and Co between gases by 0.45 eV on average, or 18% (HSE06 by 0.30 eV). The scale of Ti is set in a metallic crystal, and carries over to other materials less well. On such scales r²SCAN's binding energies of gases were off from measurements by -0.1 to +0.1 eV for Sn, -1.2 to -0.3 eV for Ti, -1.1 to -0.3 eV for Cr, +0.3 to +0.4 eV for Fe and +0.2 to +0.9 eV for Co (at most 0.3%), and no other element was tested. A distance between such a line and another element's has that error too, and shifts between like compounds should be surer. On the molecules by which we chose the PAW files, r²SCAN's shifts differed on average from those of all-electron PySCF, whose whole core relaxes, by 0.09 eV for Ti (3%; 3 molecules; 0.10 eV in the final-state part alone), 0.03 eV for F (3%; 8 molecules; 0.01 eV in the final-state part alone) and 0.17 eV for Mo (3%; 4 molecules; 0.04 eV in the final-state part alone). In tests on Al, Cu or Ru, a line moved by 0.02 eV on average and 0.07 at most with the holes twice as far apart, at the same coverage (6 holes, in PBEsol); by 0.01 eV on average and 0.02 at most with a finer k-mesh (6 holes, in PBEsol); by 0.04 eV on average and 0.14 at most with a cutoff of 600 eV and exact projectors (6 holes, in r²SCAN). At the top of a tall species the holes' distance moved one by 0.11 eV. No thicker slab of a metal was tested. No shift of a surface species from a free molecule was checked against measurements, and such a one also has the error of the face's vacuum level. The lines are for this coverage, and include the field of the species in the other cells. In three PBEsol tests outside metals, a quarter of the coverage moved a line by 0.14 to 0.37 eV, or 14 to 27% of the species' change to the vacuum level. A line also depends on its structure: bonds 0.02 Å shorter moved one molecule's Hf 4f by 0.22 eV.", "substrate": {"about": "Its own lines are of a hole in a supercell of 64 atoms of the bulk crystal, at the slab's calculated lattice. The scales' crystals have lattices of their own, so even a pure metal's line can differ a little from the one that sets its scale.", "binding_energy_eV": {"Mo 3d5/2": {"r²SCAN": 227.9, "RPBE": 227.9, "PBEsol": 227.9}}, "clean_face's_work_function_eV": {"r²SCAN": 4.63, "RPBE": 4.45, "PBEsol": 4.74}, "work_function_with_the_species_in_r²SCAN_eV": 5.05}, "lines": [{"line": "Ti 2p3/2", "atom": "Ti1", "which_is": "Ti in TiF4, bonded to 4 F, and to Mo of the surface", "atoms_like_it_with_itself": 1, "bond_lengths_ang": {"F": [1.77, 1.95, 1.95, 1.95], "surface Mo": [2.65]}, "height_over_the_clean_face's_outermost_heavy_atom_ang": 2.3, "doubt": "So cases with and without spin compare poorly.", "binding_energy_eV": {"RPBE": 455.39, "PBEsol": 455.38}, "shifts": [{"from": "free TiF4's Ti bonded to 4 F", "eV": {"RPBE": -7.08, "PBEsol": -6.82}, "initial-state_part_in_r²SCAN_eV": -1.97, "final-state_part_in_r²SCAN_eV": -5.3}], "in_r²SCAN": {"bader_charge_without_and_with_the_hole_e": [1.89, 1.52], "species'_gain_of_bader_electrons_with_the_hole": 1.23, "correction_for_the_hole's_images_already_included_eV": 0.0}}, {"line": "F 1s", "atom": "F2", "which_is": "F in TiF4, bonded to Ti, and to Mo of the surface", "atoms_like_it_with_itself": 3, "bond_lengths_ang": {"Ti": [1.95], "surface Mo": [2.12]}, "height_over_the_clean_face's_outermost_heavy_atom_ang": 2.2, "binding_energy_eV": {"r²SCAN": 684.45, "RPBE": 684.37, "PBEsol": 684.49}, "shifts": [{"from": "free TiF4's F bonded to Ti", "eV": {"r²SCAN": -3.74, "RPBE": -3.8, "PBEsol": -3.59}, "initial-state_part_in_r²SCAN_eV": -0.72, "final-state_part_in_r²SCAN_eV": -3.02}], "in_r²SCAN": {"bader_charge_without_and_with_the_hole_e": [-0.72, -0.05], "species'_gain_of_bader_electrons_with_the_hole": 0.53, "correction_for_the_hole's_images_already_included_eV": -0.01}}, {"line": "F 1s", "atom": "F3", "which_is": "F in TiF4, bonded to Ti", "atoms_like_it_with_itself": 1, "bond_lengths_ang": {"Ti": [1.77]}, "height_over_the_clean_face's_outermost_heavy_atom_ang": 3.5, "binding_energy_eV": {"r²SCAN": 684.06, "RPBE": 684.05, "PBEsol": 684.09}, "shifts": [{"from": "free TiF4's F bonded to Ti", "eV": {"r²SCAN": -4.13, "RPBE": -4.12, "PBEsol": -3.99}, "initial-state_part_in_r²SCAN_eV": -1.45, "final-state_part_in_r²SCAN_eV": -2.68}], "in_r²SCAN": {"bader_charge_without_and_with_the_hole_e": [-0.64, 0.02], "species'_gain_of_bader_electrons_with_the_hole": 0.69, "correction_for_the_hole's_images_already_included_eV": -0.07}}, {"line": "Mo 3d5/2", "atom": "Mo4", "which_is": "surface Mo bonded to 10 Mo, and to Ti of the species", "atoms_like_it_with_itself": 1, "bond_lengths_ang": {"Mo": "2.63 to 3.24", "species Ti": [2.65]}, "height_over_the_clean_face's_outermost_heavy_atom_ang": -0.1, "binding_energy_eV": {"r²SCAN": 227.42, "RPBE": 227.43, "PBEsol": 227.43}, "shifts": [{"from": "the substrate's own line", "eV": {"r²SCAN": -0.48, "RPBE": -0.47, "PBEsol": -0.47}, "initial-state_part_in_r²SCAN_eV": -0.45, "final-state_part_in_r²SCAN_eV": -0.03}], "in_r²SCAN": {"bader_charge_without_and_with_the_hole_e": [-0.24, -0.69], "correction_for_the_hole's_images_already_included_eV": 0.0}}, {"line": "Mo 3d5/2", "atom": "Mo5", "which_is": "surface Mo bonded to 10 Mo, and to F of the species", "atoms_like_it_with_itself": 3, "bond_lengths_ang": {"Mo": "2.67 to 3.21", "species F": [2.12]}, "height_over_the_clean_face's_outermost_heavy_atom_ang": 0.2, "binding_energy_eV": {"r²SCAN": 228.03, "RPBE": 227.99, "PBEsol": 228.0}, "shifts": [{"from": "the substrate's own line", "eV": {"r²SCAN": 0.14, "RPBE": 0.1, "PBEsol": 0.11}, "initial-state_part_in_r²SCAN_eV": 0.29, "final-state_part_in_r²SCAN_eV": -0.15}], "in_r²SCAN": {"bader_charge_without_and_with_the_hole_e": [0.28, -0.15], "range_of_the_like_atoms'_initial-state_shifts_from_this_one_eV": [-0.2, 0.0], "correction_for_the_hole's_images_already_included_eV": 0.0}}], "agreement_of_the_functionals": {"shifts_whose_sign_they_agree_on": 4, "shifts_whose_sign_they_disagree_on": 0, "other_shifts_within_0.1_eV_of_zero_in_one_or_more": 1, "their_mean_span": "0.17 eV, or 5% of the shifts' mean size"}, "clean_face's_top_atoms'_binding_energies_in_r²SCAN_eV": ["Mo bonded to 10 Mo, 0.0 Å deep: 227.71", "Mo bonded to 14 Mo, 2.1 Å deep: 228.03"], "structure": {"about": "In Å, with z along the outward normal. The atoms with lines are numbered, and the rest of the species and the slab's nearest atoms follow.", "cell_ang": [[10.891, 0.0, 0.0], [-3.63, 10.268, 0.0], [0.0, 0.0, 21.0]], "atoms": ["Ti1 0.00 0.00 0.00", "F2 -1.38 1.38 -0.03", "F3 -0.72 -1.01 1.27", "Mo4 -0.71 -1.01 -2.34", "Mo5 2.04 -1.02 -2.13", "F 1.12 1.59 -0.14", "F 1.76 -0.84 -0.03", "Mo 1.16 1.64 -2.25", "Mo -1.64 1.58 -2.13", "Mo -1.62 -2.29 -4.45", "Mo 0.23 0.32 -4.41", "Mo 2.93 -3.54 -2.29", "Mo 0.21 -3.56 -2.27", "Mo -3.42 -0.99 -2.27", "Mo 4.76 -0.97 -2.28", "Mo 1.12 -2.26 -4.41", "Mo 2.92 0.31 -4.40", "Mo -2.51 0.30 -4.41", "Mo -2.49 -3.53 -2.29", "Mo 3.83 -2.25 -4.40", "Mo 3.87 1.60 -2.30", "Mo 0.22 4.18 -2.30"]}, "run_times": ["the ground state of a slab in VASP, in PBEsol and then RPBE and then r²SCAN (69 atoms): 2,762 s on 16 vCPUs (Intel Xeon).", "a core hole of a slab in VASP, in PBEsol and then RPBE and then r²SCAN, 5 runs (69 atoms): 2,594 to 5,861 s each on 16 vCPUs (AMD EPYC)."]}